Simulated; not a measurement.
{"material": "amorphous SiO₂/largely crystalline HfO₂ with an oxide layer of 50% Be and 50% Nb, at 10.9×10¹⁴ cations/cm²", "family": "thinner and thicker dipole layers between amorphous silica and largely crystalline hafnia", "design": {"dopant": "Nb", "codopant": "Be", "share": 50, "cations": 12}, "added_cations_1e14_per_cm2": {"Be": 5.44, "Nb": 5.44}, "method": "Learned potentials made this structure. NEP89 quenched the two films, and PET-MAD relaxed them, and then, with every mass set to 25 u, melted the middle of the stack at 5000 K, held it at 3200 K for 4.5 ps, cooled it to 1400 K in 9 ps and then to 100 K, and relaxed it. r²SCAN at 500 eV (PAW, Γ point, dipole correction) then relaxed it for up to 12 steps, towards 0.12 eV/Å. Atoms tagged 0 stayed where the potentials put them, and those tagged 2 moved as one body. The undoped stacks' and crystalline oxides' values were calculated beforehand in the DFT code, with the same PAW files. A threshold shift is the vacuum step of a blank, which is the same stack with a layer of HfO₂, less this stack's. The blank's layer has as many cations as this one. What HSE06 adds to the blank is taken from a blank with eight. No cell was tested for whether bonds still join the silica to the hafnia.", "check_against_measurements": "At this dose the method failed its check. With La, Al and Y, mean shifts from the blank were 0.37 V off, where predicting no shift gives 0.29, though the three came out in the measured order. From the stack with no layer, which wasn't the check's zero, they were 0.20 V off. The measured values were interpolated or scaled from other doses, and the other elements and quantities are unchecked at this one. No measured shift was compared for Be. No measured shift was compared for Nb.", "limits": "There is no silicon channel, gate metal or fixed charge, and the layer was put at the interface by hand. The potentials have no explicit long-range electrostatics. PET-MAD's energies favour large dipoles more than r²SCAN's do, so it probably exaggerates differences between layers. The slab's free faces can set its gap. The melt's height is fixed by an assumed volume for each oxide, which the added thickness mostly repeats.", "note": "This is one small glass. Its step scatters from glass to glass by 0.6 to 1.2 V, depending on the layer, so only the mean of many is a prediction. A state's shares are as the DFT code divides it among the atoms, and another division would give other shares.", "zero_of_the_shifts": "The blank only adds HfO₂ to HfO₂, which should shift nothing, yet its vacuum step lies 0.41 ± 0.05 V from that of the stack with no layer, for an unknown cause. So the zero of these shifts is unsure by about that much, and those from the blank were mostly more negative than the measured ones. This layer's mean shift is negative from the blank and positive from the stack with no layer, so the calculation doesn't show which way it moves a threshold.", "threshold_shift_of_all_cells_V": {"mean": -0.128, "standard_error": 0.07, "cells": 126, "mean_from_the_stack_with_no_layer": 0.292}, "r2SCAN": {"vacuum_step_hafnia_less_silica_eV": 0.607, "slab_gap_eV": 2.884, "highest_filled_state_shares": {"O": 0.95, "Si": 0.0, "Hf": 0.05, "Nb": 0.0, "Be": 0.0}, "lowest_empty_state_shares": {"O": 0.53, "Si": 0.46, "Hf": 0.0, "Nb": 0.0, "Be": 0.0}, "threshold_shift_V": -1.859, "largest_force_left_eV_per_angstrom": 0.255, "dopants": {"Be": {"effective_coordination_number": 3.05, "oxygen_bond_angstrom": 1.555, "share_of_its_oxygens_on_Si": 0.44, "share_of_its_oxygens_on_Hf": 0.28}, "Nb": {"effective_coordination_number": 4.27, "oxygen_bond_angstrom": 1.895, "share_of_its_oxygens_on_Si": 0.12, "share_of_its_oxygens_on_Hf": 0.5}}, "Si_O_Si_bridges": 42, "oxygens_on_one_Si": 11, "O_O_bonds": 0}, "structure_from_the_learned_potentials": {"cell_angstrom": [10.5, 10.5, 30.0], "elements": "O O O O Si O O Si Si Si O O Si O O O O Si Si O O O O O Si Si O Si O O O O O Si Si Si O Si Si Si Si O O O O O O Si O O O O O O O O O O Si Si Si O O Si O O Si O O O Si O O O Hf O O Hf O O O Hf O O Hf O Hf Hf O O O O Hf Hf Hf O O O Hf Hf O O O O O O O Hf Hf Hf Hf O O Hf Hf O O O O Hf O O Hf Hf O Hf O Hf O O O Hf O O O O O O Hf O O O O O O O Nb Nb Be O Be Be Be O O Nb O Nb O O O O O O Nb O O O O Be O O O O Nb O Be", "tags": "010010111110011101101110100110101000000001110010011010100001000001101110212112121222212221121112211222222211111112221111121121121212121222221211111111111111111111111111111111111", "positions_angstrom": [[6.782, 2.084, 7.509], [8.758, 8.599, 10.93], [2.41, 1.189, 8.306], [6.141, 0.869, 5.269], [2.622, 5.312, 15.883], [6.708, 7.78, 6.537], [5.014, 7.686, 11.957], [10.456, 0.82, 11.523], [9.905, 5.053, 9.677], [4.414, 8.862, 12.878], [6.404, 4.143, 13.834], [4.824, 8.987, 5.39], [7.979, 6.825, 6.955], [5.49, 2.74, 11.857], [4.441, 6.149, 9.944], [8.053, 3.478, 11.817], [10.348, 5.186, 8.191], [2.472, 0.454, 9.759], [8.237, 7.538, 9.876], [9.706, 1.882, 7.911], [1.364, 0.973, 10.784], [5.181, 10.21, 12.829], [8.979, 6.112, 10.342], [5.014, 4.557, 7.706], [4.871, 2.148, 10.473], [10.426, 5.354, 6.575], [1.465, 5.712, 6.123], [9.633, 3.547, 12.125], [2.193, 9.396, 9.323], [2.702, 5.34, 8.401], [10.34, 3.871, 10.589], [10.083, 3.88, 6.019], [9.853, 9.805, 17.412], [9.359, 0.531, 8.746], [7.016, 2.098, 5.896], [4.957, 0.007, 5.997], [5.346, 5.989, 5.447], [6.513, 0.741, 8.366], [1.21, 9.049, 8.029], [5.143, 7.518, 6.057], [9.977, 2.309, 6.365], [6.656, 7.384, 9.969], [7.806, 10.316, 12.812], [7.494, 4.33, 18.857], [9.336, 6.486, 6.08], [7.905, 10.429, 8.384], [3.815, 0.925, 10.512], [2.366, 6.455, 7.274], [0.948, 1.643, 6.03], [2.795, 9.047, 12.684], [6.128, 1.387, 9.779], [7.331, 5.355, 7.145], [2.032, 0.342, 17.502], [8.602, 1.874, 5.556], [4.16, 3.464, 9.796], [1.222, 7.476, 7.819], [6.362, 3.542, 5.496], [3.753, 7.246, 6.92], [2.174, 0.802, 6.71], [5.601, 6.642, 10.931], [5.979, 4.816, 6.426], [10.334, 9.829, 8.304], [5.356, 10.391, 7.595], [4.13, 4.898, 9.022], [1.809, 9.721, 6.682], [1.244, 4.94, 15.047], [6.562, 3.92, 12.279], [3.577, 0.885, 5.889], [9.372, 0.89, 10.303], [8.557, 1.396, 16.805], [8.894, 9.191, 12.513], [8.545, 7.534, 8.275], [7.617, 5.554, 22.904], [9.276, 4.245, 20.992], [2.365, 6.673, 23.201], [2.266, 6.957, 20.944], [2.032, 9.641, 15.432], [9.367, 1.422, 23.202], [4.022, 4.852, 15.22], [7.615, 8.08, 22.712], [3.686, 2.318, 16.018], [4.115, 4.09, 24.301], [4.107, 2.833, 22.718], [5.866, 8.046, 24.664], [2.365, 1.424, 23.202], [4.196, 1.678, 19.17], [5.867, 6.672, 23.196], [4.114, 9.339, 24.299], [2.368, 5.239, 24.731], [0.597, 10.432, 19.617], [9.36, 1.652, 21.027], [0.612, 8.08, 22.715], [7.58, 8.224, 20.524], [2.542, 0.453, 19.577], [4.134, 3.062, 20.634], [5.868, 5.238, 24.725], [0.613, 2.83, 22.72], [9.728, 2.59, 18.749], [5.826, 5.572, 19.465], [5.866, 1.422, 23.201], [9.366, 2.795, 24.673], [2.363, 8.046, 24.67], [5.865, 10.486, 24.728], [2.366, 10.488, 24.729], [4.115, 0.307, 22.909], [7.615, 2.83, 22.717], [9.182, 9.424, 20.58], [7.666, 3.024, 20.657], [5.766, 0.37, 19.387], [0.552, 3.179, 20.506], [4.085, 8.245, 20.591], [5.932, 9.371, 20.797], [0.357, 7.951, 15.57], [0.615, 9.335, 24.3], [7.616, 9.334, 24.298], [9.366, 10.485, 24.729], [2.857, 6.958, 15.916], [5.939, 4.179, 20.92], [8.513, 7.154, 16.205], [9.17, 0.437, 19.127], [0.478, 5.098, 19.491], [7.616, 0.305, 22.911], [2.476, 5.56, 19.316], [5.289, 3.267, 15.202], [9.365, 8.043, 24.667], [0.645, 8.531, 20.591], [2.303, 4.67, 17.322], [7.617, 4.088, 24.298], [5.847, 1.638, 21.102], [9.365, 5.237, 24.727], [2.379, 1.724, 21.146], [0.616, 4.087, 24.304], [2.415, 4.232, 20.841], [5.865, 2.798, 24.669], [2.421, 9.45, 20.999], [0.616, 0.304, 22.91], [0.618, 5.552, 22.911], [2.364, 2.797, 24.674], [9.368, 6.671, 23.198], [4.107, 8.082, 22.715], [4.076, 9.644, 19.124], [4.115, 5.556, 22.91], [5.897, 6.849, 21.068], [9.447, 6.942, 20.929], [10.224, 2.101, 12.481], [6.27, 5.323, 11.532], [2.15, 8.19, 14.264], [0.951, 9.091, 17.042], [0.194, 3.952, 15.702], [4.267, 8.111, 14.359], [9.799, 5.548, 20.361], [4.421, 7.31, 15.665], [0.672, 5.513, 13.699], [7.261, 7.026, 18.85], [4.231, 4.395, 19.064], [2.156, 2.213, 17.052], [7.424, 1.634, 19.147], [8.407, 3.26, 17.53], [8.982, 8.033, 13.6], [7.322, 9.461, 15.778], [1.307, 6.82, 13.329], [10.35, 9.965, 12.378], [6.607, 3.052, 16.606], [6.23, 1.416, 14.467], [6.927, 0.742, 16.111], [5.633, 7.296, 16.582], [5.611, 0.49, 17.282], [7.467, 9.546, 18.652], [0.762, 2.545, 15.961], [9.399, 7.716, 15.012], [9.342, 4.275, 16.352], [1.752, 2.517, 18.882], [1.254, 7.977, 18.576], [4.164, 6.847, 19.133], [7.236, 8.02, 17.111], [10.071, 4.664, 13.133], [6.469, 0.341, 13.226]]}, "structure_after_r2SCAN": {"cell_angstrom": [10.5, 10.5, 30.0], "elements": "O O O O Si O O Si Si Si O O Si O O O O Si Si O O O O O Si Si O Si O O O O O Si Si Si O Si Si Si Si O O O O O O Si O O O O O O O O O O Si Si Si O O Si O O Si O O O Si O O O Hf O O Hf O O O Hf O O Hf O Hf Hf O O O O Hf Hf Hf O O O Hf Hf O O O O O O O Hf Hf Hf Hf O O Hf Hf O O O O Hf O O Hf Hf O Hf O Hf O O O Hf O O O O O O Hf O O O O O O O Nb Nb Be O Be Be Be O O Nb O Nb O O O O O O Nb O O O O Be O O O O Nb O Be", "tags": "010010111110011101101110100110101000000001110010011010100001000001101110212112121222212221121112211222222211111112221111121121121212121222221211111111111111111111111111111111111", "positions_angstrom": [[6.782, 2.084, 7.509], [8.57, 8.614, 10.938], [2.41, 1.189, 8.306], [6.141, 0.869, 5.269], [2.594, 5.221, 16.004], [6.708, 7.78, 6.537], [5.219, 7.61, 11.983], [10.427, 0.753, 11.524], [9.922, 5.03, 9.688], [4.434, 8.645, 12.949], [6.281, 4.091, 13.881], [4.824, 8.987, 5.39], [7.979, 6.825, 6.955], [5.45, 2.654, 11.879], [4.4, 6.111, 10.003], [8.011, 3.334, 11.943], [10.348, 5.186, 8.191], [2.465, 0.431, 9.757], [8.221, 7.501, 9.876], [9.706, 1.882, 7.911], [1.334, 0.897, 10.773], [5.123, 10.043, 13.003], [9.089, 6.16, 10.354], [5.014, 4.557, 7.706], [4.851, 2.128, 10.475], [10.426, 5.354, 6.575], [1.465, 5.712, 6.123], [9.599, 3.459, 12.173], [2.216, 9.377, 9.299], [2.702, 5.34, 8.401], [10.23, 3.805, 10.591], [10.083, 3.88, 6.019], [9.877, 9.414, 17.433], [9.359, 0.531, 8.746], [7.016, 2.098, 5.896], [4.957, 0.007, 5.997], [5.346, 5.989, 5.447], [6.513, 0.741, 8.366], [1.21, 9.049, 8.029], [5.143, 7.518, 6.057], [9.977, 2.309, 6.365], [6.669, 7.151, 9.869], [7.758, 10.291, 12.9], [7.663, 3.932, 18.983], [9.336, 6.486, 6.08], [7.905, 10.429, 8.384], [3.8, 0.903, 10.512], [2.366, 6.455, 7.274], [0.948, 1.643, 6.03], [2.836, 8.783, 12.637], [6.108, 1.38, 9.769], [7.331, 5.355, 7.145], [2.197, -0.336, 17.45], [8.602, 1.874, 5.556], [4.162, 3.445, 9.776], [1.222, 7.476, 7.819], [6.362, 3.542, 5.496], [3.753, 7.246, 6.92], [2.174, 0.802, 6.71], [5.642, 6.52, 10.936], [5.979, 4.816, 6.426], [10.334, 9.829, 8.304], [5.356, 10.391, 7.595], [4.13, 4.898, 9.022], [1.809, 9.721, 6.682], [1.392, 4.612, 15.046], [6.517, 3.816, 12.345], [3.577, 0.885, 5.889], [9.35, 0.883, 10.3], [8.612, 1.181, 16.68], [8.81, 9.144, 12.54], [8.545, 7.534, 8.275], [7.671, 5.05, 22.931], [9.374, 3.719, 21.098], [2.419, 6.17, 23.228], [2.307, 6.487, 20.983], [1.627, 9.436, 15.203], [9.421, 0.918, 23.229], [4.161, 5.013, 15.505], [7.668, 7.577, 22.739], [3.734, 2.236, 16.063], [4.169, 3.586, 24.328], [4.161, 2.329, 22.745], [5.919, 7.542, 24.691], [2.418, 0.921, 23.229], [4.248, 1.185, 19.217], [5.921, 6.168, 23.223], [4.168, 8.835, 24.326], [2.422, 4.736, 24.758], [0.662, 9.995, 19.645], [9.402, 1.139, 21.063], [0.666, 7.576, 22.742], [7.633, 7.718, 20.542], [2.623, -0.076, 19.572], [4.196, 2.575, 20.656], [5.922, 4.734, 24.751], [0.667, 2.327, 22.746], [9.846, 2.116, 18.802], [5.888, 5.085, 19.487], [5.92, 0.918, 23.228], [9.42, 2.291, 24.699], [2.417, 7.543, 24.697], [5.919, 9.982, 24.754], [2.42, 9.984, 24.755], [4.169, -0.196, 22.935], [7.669, 2.326, 22.743], [9.244, 8.922, 20.635], [7.734, 2.565, 20.708], [5.857, -0.074, 19.434], [0.635, 2.679, 20.541], [4.182, 7.778, 20.627], [6.02, 8.893, 20.839], [0.244, 7.474, 15.557], [0.669, 8.832, 24.326], [7.67, 8.831, 24.324], [9.42, 9.981, 24.756], [2.709, 6.878, 15.947], [5.988, 3.692, 20.937], [8.334, 6.834, 16.053], [9.231, -0.042, 19.256], [0.543, 4.583, 19.586], [7.67, -0.198, 22.937], [2.528, 5.11, 19.401], [5.359, 3.195, 15.385], [9.418, 7.54, 24.694], [0.701, 8.057, 20.629], [2.209, 4.652, 17.42], [7.671, 3.584, 24.324], [5.925, 1.153, 21.124], [9.418, 4.734, 24.753], [2.396, 1.234, 21.118], [0.67, 3.583, 24.33], [2.479, 3.705, 20.864], [5.918, 2.294, 24.696], [2.495, 8.959, 20.995], [0.67, -0.2, 22.936], [0.671, 5.048, 22.937], [2.418, 2.293, 24.701], [9.421, 6.167, 23.224], [4.161, 7.578, 22.741], [4.203, 9.162, 19.15], [4.168, 5.052, 22.936], [5.984, 6.354, 21.087], [9.477, 6.429, 20.949], [10.239, 2.024, 12.493], [6.281, 5.172, 11.5], [2.11, 7.947, 14.22], [0.89, 8.58, 17.001], [0.422, 3.649, 15.883], [4.211, 7.773, 14.34], [9.857, 5.025, 20.437], [4.397, 6.764, 15.579], [0.731, 5.268, 13.777], [7.23, 6.609, 18.796], [4.283, 3.92, 19.077], [2.239, 1.538, 16.958], [7.522, 1.21, 19.165], [8.586, 2.916, 17.61], [8.939, 7.936, 13.561], [7.326, 9.219, 15.811], [1.38, 6.527, 13.281], [10.279, 9.879, 12.325], [6.714, 2.944, 16.694], [6.188, 1.345, 14.534], [6.969, 0.498, 16.089], [5.54, 7.106, 16.569], [5.716, 0.263, 17.328], [7.521, 9.116, 18.7], [0.867, 2.173, 15.98], [9.286, 7.439, 14.952], [9.576, 3.996, 16.531], [1.874, 2.026, 18.691], [1.176, 7.542, 18.6], [4.226, 6.378, 19.193], [7.163, 7.691, 17.108], [10.049, 4.573, 13.166], [6.386, 0.271, 13.305]]}, "run_times": ["melt and quench of 2 cells with the learned potential PET-MAD, 64 runs (177 atoms): 2,100 to 5,420 s each on 4 vCPUs (AMD EPYC, Intel Xeon).", "r²SCAN relaxation, 127 runs (177 atoms): 115 to 738 s each on 16 vCPUs (AMD EPYC, Intel Xeon).", "HSE06 single point, 4 runs (177 atoms): 435 to 541 s each on 16 vCPUs (AMD EPYC)."]}